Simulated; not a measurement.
{"material": "perovskite SrTiO₃ with 1 La for Sr and 1 Al for Ti in 4 formula units, in the lowest arrangement found, as a (111) film at +2% biaxial strain", "wanted": "its permittivity, soft modes and gap, as a capacitor's dielectric", "series": ["perovskite SrTiO₃ with 1 La for Sr and 1 Al for Ti in 4 formula units, in the lowest arrangement found, as a (hkl) film at +2% biaxial strain: the film's plane changes", "perovskite SrTiO₃ with 1 La for Sr and 1 Al for Ti in 4 formula units, in the lowest arrangement found, as a (111) film under biaxial strain: the strain changes"], "method": "Plane-wave PAW DFT in VASP 6.6.1 (a patched build, r10), at 0 K and without spin, in a neutral periodic cell, Sr₃LaTi₃AlO₁₂. It has a cutoff of 600 eV, mostly the GW potentials, a correction for Pulay stress, and 16 k-points, moved a quarter of a step off Γ. The learned potential PET-MAD searched for distortions from 33 shaken starts, and PBEsol relaxed its lowest 2 minima and went on from the lowest. As the cell repeats, its added La and Al atoms form endless rows of sites under 4 Å apart. Each functional relaxed the atoms and the lattice itself, and went on downhill wherever a vibration at Γ was unstable, alone or with a strain, whose stiffness was taken from the learned potential. So only distortions with this cell's period were tried. The film is a bulk cell with no surfaces, which can stretch and shear out of its plane. Its strain is counted from the stress-free cell's lattice in the same functional, made cubic at its own volume, and is positive in tension. Force constants are by central differences: along all 57 directions in PBEsol, and along the soft and polar ones (12 in r²SCAN+rVV10 and 13 in the LDA) in the others, with PBEsol's between the rest. Optical permittivities and Born charges are by perturbation theory, which VASP doesn't have for meta-GGAs. So each permittivity that is labelled r²SCAN+rVV10 has that functional's structure and forces, but PBEsol's optical part and Born charges on that structure. For fields of 1 MV/cm, the atoms are relaxed at fixed strain under the field's forces on their zero-field Born charges, with the symmetry that the field leaves. Gaps are on a finer mesh through Γ. A hybrid's is for the r²SCAN+rVV10 structure, as PBEsol's gap there plus the hybrid's change from it on a coarse mesh. The dielectric-dependent hybrid is PBE0 with its share of exact exchange set to 1 over PBEsol's mean optical permittivity there.", "definitions": "Permittivities are relative and at fixed strain, for one domain with classical ions at 0 K, and have no part from moving walls, hopping defects or carriers. a, b and c are the conventional axes of the ideal perovskite structure, as this cell deforms them. Where it shears them, values along a, b and c are along the three perpendicular directions that lie nearest to them. A mean is a third of the trace. A numerical range is for every force constant being 0.1 eV/Å² stiffer or softer, and a permittivity is given as over a value where a direction that carries a dipole is too flat to resolve. The permittivity between two fields is the change in electric displacement over the change in field, each applied to the relaxed cell. An axis's soft mode is the lowest transverse vibration that gives at least a tenth of the ions' permittivity along it, or else the one that gives most. Where several give about a tenth, a slight change in the forces can change which that is. Even with no strain, a film's plane can split equal vibrations, and so their share. A negative frequency is an imaginary one. A polar distortion is one that allows a polarisation which the ions on their ideal sites wouldn't, and may be only a dopant's off-centring. Shifts are from the nearest ideal sites, less the anions' mean shift. Their polarisation has no part from the electrons, and includes that of the atoms that move around a dopant or vacancy, which isn't ferroelectricity. Space groups hold within 0.012 Å, and coordinations are Hoppe's effective ones. A cell's framework is the bonds of the cations on Ti's sites, up to 1.3 times each one's mean length. The cell counts as its phase while it keeps most of the ideal framework's bonds, gains few others, and keeps roughly its shape, so it may be tilted, distorted, or rebuilt around a dopant.", "known_errors": ["Against measurements, where the first method is judged by marks that were set beforehand. In these checks alone, a cell with any polar distortion counts as having a 1/ε of 0, since none of the measured crystals is ferroelectric.", "1/ε of titanates and KTaO₃ at room temperature, in r²SCAN+rVV10, PBEsol and the LDA: 5 values are off by a mean 46%, 61% and 32%, or with signs −43%, −61% and −12% (mark 20%). That misses. Scored again afterwards, with each polar cell's own permittivity: 5 values are off by a mean 36%, 42% and 32%, or with signs −33%, −41% and −12%.", "1/ε of rutile, titanates and BaZrO₃ under 50 K, in r²SCAN+rVV10, PBEsol and the LDA: 6 values are off by a mean 32%, 49% and 31%, or with signs −27%, −49% and −2.7% (mark 20%). That misses.", "1/ε between undoped oxides or their axes, in r²SCAN+rVV10, PBEsol and the LDA: 20 changes are off by 23%, 24% and 26% of their mean size (mark 50%); the sign is right in 20, 20 and 20 of 20 (mark 80%). That passes. Scored again afterwards, with each polar cell's own permittivity: 20 changes are off by 24%, 26% and 26% of their mean size; the sign is right in 20, 19 and 20 of 20.", "1/ε with doping or alloying, in rutile, perovskites and MgO, where Al in rutile has only a sign, in r²SCAN+rVV10, PBEsol and the LDA: 7 changes are off by 132%, 122% and 136% of their mean size (mark 50%); the sign is right in 8, 5 and 7 of 10 (mark 80%). That misses. Scored again afterwards, with each polar cell's own permittivity: 7 changes are off by 62%, 72% and 63% of their mean size; the sign is right in 8, 6 and 7 of 10.", "Whether a crystal, alloy or strained film is ferroelectric when cold, in r²SCAN+rVV10, PBEsol and the LDA: it's right in 17, 15 and 17 of 19 (mark 80%). That passes.", "Anatase's soft mode under strain, with no measurement on strained rutile, in r²SCAN+rVV10, PBEsol and the LDA: 3 changes are off by 113%, 121% and 62% of their mean size (mark 50%); the sign is right in 3, 3 and 3 of 3 (mark 100%). That misses.", "SrTiO₃'s permittivity between ±1 MV/cm at room temperature, from a fit that is probably extrapolated, and which of two directions in rutile a field lowers more, in r²SCAN+rVV10, PBEsol and the LDA: 1 value is off by 39%, 54% and 17%, or with signs 39%, 54% and 17% (mark 30%); the sign is right in 1, 1 and 1 of 1 (mark 100%). That misses.", "Undoped oxides' soft modes at room temperature, in r²SCAN+rVV10, PBEsol and the LDA: 11 values are off by a mean 17%, 27% and 15%, or with signs −14%, −27% and −9% (mark 15%). That misses.", "Lattice constants from rutile to RuO₂, IrO₂ and SnO₂, in r²SCAN+rVV10, PBEsol and the LDA: 6 changes are off by 10%, 17% and 16% of their mean size (mark 20%); the sign is right in 6, 6 and 6 of 6 (mark 100%). That passes.", "Undoped oxides' lattice constants at room temperature, in r²SCAN+rVV10, PBEsol and the LDA: 12 values are off by a mean 0.2%, 0.3% and 1.2%, or with signs −0.2%, −0.3% and −1.2% (mark 0.5%). That passes.", "Undoped oxides' optical permittivity, which for the first method is PBEsol's on its structure, in r²SCAN+rVV10, PBEsol and the LDA: 7 values are off by a mean 15%, 16% and 15%, or with signs 15%, 16% and 15% (mark 10%). That misses.", "Undoped oxides' gaps, mostly optical ones, in HSE06, the dielectric-dependent hybrid, r²SCAN+rVV10, PBEsol and the LDA: 18 values are off by a mean 8%, 6%, 29%, 42% and 40%, or with signs −2.6%, 3.0%, −29%, −42% and −40% (mark 10%); 11 changes are off by 38%, 20%, 38%, 48% and 43% of their mean size (mark 50%); the sign is right in 10, 11, 10, 9 and 10 of 11 (mark 80%). That passes.", "Undoped SrTiO₃ is slightly ferroelectric here in r²SCAN+rVV10 and PBEsol, but not in the LDA, so a change that undoes this can raise its permittivity. The real crystal isn't polar even when cold, because of its ions' quantum motion, which is left out here.", "A ferroelectric cell's permittivity is that of one frozen domain. So a dopant or strain that makes it more polar can lower it here, and yet raise it at room temperature, by bringing the Curie point nearer. No such permittivity has a check against measurements.", "A finer k-mesh moved a soft mode's force constant by up to 0.1 eV/Å² in rutile, anatase and SrTiO₃, which is about 3% of a permittivity of 100, and 30% of one of 1,000. Equivalent axes can differ by as much. Four cases were repeated whole on finer meshes, which moved their gaps by under 1%.", "In the first 63 repeats in Quantum ESPRESSO, with other potentials, PBEsol's 1/ε differed by a median 3%. Soft crystals differed more: KTaO₃'s permittivity was about 330 here and 2,500 there, and BaO's 109 and 75.", "A doped cell is one arrangement, and not an average over them. So the arrangement, and the cell's shape, can decide the sign of a change, and of a trend with the share.", "The learned potential slightly favours polar forms. Of the first 135 cells that were searched again from another seed, two ended lower, by 1 and 4 meV per formula unit. "], "doubts": ["Some of these results are doubtful; see the notes after them."], "static_permittivity_normal_to_the_film": {"r²SCAN+rVV10": 94.9, "PBEsol": 95.5, "LDA": 122}, "static_permittivity_along_a_b_c": {"r²SCAN+rVV10": [124, 146, 92.9], "PBEsol": [93.2, 143, 97.9], "LDA": [258, 154, 74.8]}, "mean_static_permittivity": {"r²SCAN+rVV10": 121, "PBEsol": 111, "LDA": 162}, "principal_static_permittivities": {"r²SCAN+rVV10": [89.4, 106, 167], "PBEsol": [84.8, 98.1, 151], "LDA": [74.8, 127, 285]}, "optical_permittivity_along_a_b_c": {"PBEsol on the r²SCAN+rVV10 structure": [5.72, 5.66, 5.74], "PBEsol": [5.66, 5.62, 5.71], "LDA": [5.78, 5.67, 5.75]}, "normal to the film": {"static_permittivity's_numerical_range": {"r²SCAN+rVV10": [90.1, 101], "PBEsol": [90.7, 101], "LDA": [113, 134]}, "permittivity_between_fields_of_±1_MV_per_cm": {"r²SCAN+rVV10": 129, "PBEsol": 150, "LDA": 111}, "polarisation_gained_in_each_field_uC_per_cm2": {"r²SCAN+rVV10": [14.28, 8.32], "PBEsol": [16.99, 9.48], "LDA": [11.55, 7.87]}, "energy_stored_in_each_field_J_per_cm3": {"r²SCAN+rVV10": [5.5, 4.07], "PBEsol": [7.93, 4.74], "LDA": [4.92, 3.62]}}, "soft_mode_along_a_b_c_per_cm": {"r²SCAN+rVV10": [68, 68, 128], "PBEsol": [69, 69, 123], "LDA": [64, 64, 138]}, "its_share_of_the_ions'_permittivity": {"r²SCAN+rVV10": [0.12, 0.19, 0.4], "PBEsol": [0.11, 0.19, 0.64], "LDA": [0.52, 0.2, 0.33]}, "the_cell's_lowest_and_highest_optical_vibration_per_cm": {"PBEsol": [63, 782]}, "gap_eV": {"r²SCAN+rVV10": 2.4, "PBEsol": 2.13, "LDA": 1.96, "HSE06": 3.53, "dielectric-dependent hybrid": 3.59}, "dielectric-dependent_hybrid's_share_of_exact_exchange": 0.175, "space_group": {"r²SCAN+rVV10": "P1, with a polar distortion", "PBEsol": "P1, with a polar distortion", "LDA": "P1, with a polar distortion"}, "a_b_c_A": {"r²SCAN+rVV10": [3.899, 3.896, 3.912], "PBEsol": [3.895, 3.888, 3.905], "LDA": [3.855, 3.853, 3.87]}, "angles_deg": {"r²SCAN+rVV10": [91.1, 91.1, 91.3], "PBEsol": [91.2, 91.1, 91.3], "LDA": [91.2, 91.2, 91.4]}, "volume_per_formula_unit_A3": {"r²SCAN+rVV10": 59.38, "PBEsol": 59.09, "LDA": 57.45}, "mean_polar_shift_of_Ti_along_a_b_c_A": {"r²SCAN+rVV10": [-0.044, 0.018, -0.005], "PBEsol": [-0.056, 0.023, -0.002], "LDA": [-0.02, 0.001, -0.005]}, "polarisation_of_the_ions'_shifts_by_formal_charges_uC_per_cm2": {"r²SCAN+rVV10": 6.6, "PBEsol": 8.4, "LDA": 3.3}, "mean_angle_at_the_anions_that_join_octahedra_deg": {"r²SCAN+rVV10": 170.2, "PBEsol": 168.5, "LDA": 168.3}, "as_a_film": {"normal_along_a_b_c": [0.58, 0.58, 0.58], "mean_stress_in_the_plane_GPa": {"r²SCAN+rVV10": 7.3, "PBEsol": 6.7, "LDA": 7.2}, "energy_over_the_stress-free_cell_meV_per_formula_unit": {"r²SCAN+rVV10": 54.2, "PBEsol": 48.8, "LDA": 50.9}}, "what_explains_them_in_r²SCAN+rVV10": {"by_element": {"Sr": {"mean_bond_A": 2.735, "shortest_bond_A": 2.591, "coordination": 11.2, "largest_shift_A": 0.08, "mean_PBEsol_born_charge_along_a_b_c_e": [2.54, 2.57, 2.63]}, "La": {"mean_bond_A": 2.679, "shortest_bond_A": 2.592, "coordination": 10.7, "largest_shift_A": 0.11, "mean_PBEsol_born_charge_along_a_b_c_e": [4.41, 4.13, 4.25]}, "Ti": {"mean_bond_A": 1.962, "shortest_bond_A": 1.893, "coordination": 5.9, "largest_shift_A": 0.07, "mean_PBEsol_born_charge_along_a_b_c_e": [6.43, 6.29, 6.43]}, "Al": {"mean_bond_A": 1.94, "shortest_bond_A": 1.925, "coordination": 6.0, "largest_shift_A": 0.02, "mean_PBEsol_born_charge_along_a_b_c_e": [3.9, 3.96, 4.0]}, "O": {"largest_shift_A": 0.32, "mean_PBEsol_born_charge_along_a_b_c_e": [-2.93, -2.89, -2.95]}}, "framework's_bonds": {"ideal": 24, "lost": 0, "new": 0}, "valence_edge": {"over_the_mean_potential_at_the_oxygen_cores_eV": 122.19, "elements'_shares": {"O": 0.97}}, "conduction_edge": {"over_the_mean_potential_at_the_oxygen_cores_eV": 124.59, "elements'_shares": {"Ti": 0.93}}}, "changes": {"from": "perovskite SrTiO₃ with 1 La for Sr and 1 Al for Ti in 4 formula units, in the lowest arrangement found, as a (111) film at 0% biaxial strain", "1000 over the static permittivity normal to the film": {"r²SCAN+rVV10": 2.6, "PBEsol": 0.6, "LDA": -2.9, "methods_agree_on_the_sign": "no"}, "1000 over the mean static permittivity": {"r²SCAN+rVV10": 0.7, "PBEsol": 0.2, "LDA": -4.3, "methods_agree_on_the_sign": "no"}, "the permittivity between fields of ±1 MV/cm normal to the film": {"r²SCAN+rVV10": 30.2, "PBEsol": 25.0, "LDA": 21.7, "methods_agree_on_the_sign": "yes"}, "the gap, in eV": {"r²SCAN+rVV10": 0.04, "PBEsol": 0.09, "LDA": -0.07, "HSE06": 0.03, "dielectric-dependent hybrid": 0.02, "methods_agree_on_the_sign": "no"}}, "r²SCAN+rVV10_structure": {"cell_A": [[3.855, 3.848, -0.062], [3.943, -3.943, 0.0], [0.088, 0.094, -7.823]], "fractional_positions": {"Sr": "0.9955 0.9972 0.4930; 0.0010 0.9991 0.0096; 0.5016 0.4977 0.0068", "La": "0.4954 0.4929 0.4880", "Ti": "0.9981 0.4918 0.7540; 0.4959 0.9927 0.7503; 0.4990 0.9992 0.2479", "Al": "0.0003 0.4994 0.2498", "O": "0.0106 0.4835 0.4988; 0.9958 0.5193 0.0009; 0.2870 0.2888 0.7556; 0.4958 0.0273 0.5007; 0.2431 0.2459 0.2420; 0.5051 0.9832 0.9990; 0.2213 0.7857 0.7416; 0.2603 0.7365 0.2616; 0.7809 0.2237 0.7564; 0.7141 0.7195 0.7298; 0.7423 0.2639 0.2491; 0.7568 0.7527 0.2653"}}, "notes_on_the_results": {"doubts": ["The functionals differ more than twofold on the polarisation of its ions' shifts, so their static permittivities are for different states.", "The dopants have one of several orientations to the film, the same at every strain. In the stress-free cell, PBEsol's permittivity is 110 normal to this plane, and 110 to 132 over the planes that are equivalent without dopants or distortions.", "In r²SCAN+rVV10 and PBEsol a field of 1 MV/cm seems to switch the cell to another polarisation or form, which may even lie slightly lower, so the permittivity between the fields includes that jump, and may not be reversible.", "In r²SCAN+rVV10, PBEsol and the LDA the cell is polar, so its permittivity may be a frozen ferroelectric's, and far from that at room temperature."]}, "run_times": ["a search with the learned potential PET-MAD, 2 runs (20 atoms): 79 to 93 s each on 16 vCPUs (Intel Xeon).", "PBEsol relaxation in VASP, 5 runs (20 atoms): 177 to 287 s each on 16 vCPUs (AMD EPYC).", "PBEsol forces on displaced atoms in VASP, 14 runs (20 atoms): 586 to 1,409 s each on 16 vCPUs (AMD EPYC, Intel Xeon).", "r²SCAN+rVV10 relaxation in VASP, 3 runs (20 atoms): 775 to 1,617 s each on 16 vCPUs (AMD EPYC, Intel Xeon).", "PBEsol permittivity and Born charges by perturbation theory in VASP, 3 runs (20 atoms): 465 to 817 s each on 16 vCPUs (AMD EPYC, Intel Xeon).", "r²SCAN+rVV10 forces on displaced atoms in VASP, 9 runs (20 atoms): 475 to 932 s each on 16 vCPUs (AMD EPYC).", "r²SCAN+rVV10 relaxation under constant forces in VASP, 4 runs (20 atoms): 722 to 1,338 s each on 16 vCPUs (AMD EPYC, Intel Xeon).", "r²SCAN+rVV10 levels on a fine mesh in VASP (20 atoms): 445 s on 16 vCPUs (AMD EPYC).", "PBEsol relaxation under constant forces in VASP, 2 runs (20 atoms): 209 to 524 s each on 16 vCPUs (AMD EPYC, Intel Xeon).", "PBEsol levels on a fine mesh in VASP, 3 runs (20 atoms): 118 to 200 s each on 16 vCPUs (AMD EPYC, Intel Xeon).", "LDA relaxation in VASP, 2 runs (20 atoms): 284 to 315 s each on 16 vCPUs (AMD EPYC, Intel Xeon).", "LDA forces on displaced atoms in VASP, 5 runs (20 atoms): 126 to 713 s each on 16 vCPUs (AMD EPYC, Intel Xeon).", "LDA permittivity and Born charges by perturbation theory in VASP (20 atoms): 749 s on 16 vCPUs (Intel Xeon).", "LDA relaxation under constant forces in VASP, 2 runs (20 atoms): 339 to 606 s each on 16 vCPUs (AMD EPYC).", "LDA levels on a fine mesh in VASP (20 atoms): 234 s on 16 vCPUs (AMD EPYC).", "HSE06 single point in VASP, 2 runs (20 atoms): 337 to 532 s each on 32 vCPUs (AMD EPYC).", "dielectric-dependent hybrid single point in VASP (20 atoms): 291 s on 32 vCPUs (AMD EPYC)."]}